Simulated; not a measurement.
{"subject": "A step of wet etching: the Si–Si bond of SiH(SiH₃)(OH)–SiH₃, attacked in water by water, with 3 further water molecules", "context": "The cluster is a free molecule that stands for one site of silicon, with no lattice to hold it. The etchant is met in rinses and every aqueous bath. Clusters and etchants are crossed systematically, so this needn't be a workable etch, and one step's rate isn't a film's etch rate.", "cluster_smiles": "O[SiH:1]([SiH3])[SiH3:2]", "etchant_smiles": "[OH2:3]", "numbered_atoms": "1 is the centre, 2 leaves it, and 3 or an atom like it attacks. Protons on N, O, S and halogens are free to move, so the names are of the starting forms.", "total_charge": 0, "method": {"search": "A learned potential (OrbMol-v2), with a correction for the solvent that we fitted to DFT, searched at random for the complexes, intermediates and saddles, with protons passing directly or by way of the other molecules. It kept only paths on which the named etchant breaks the named bond, though a water may bind the centre too, and which leave the cluster's other bonds whole. So an attack by another of the molecules, on another bond or on a capping group may be faster. Most of that search ran on a quicker network that we taught to copy the potential, which then refined the lowest. All structures are closed shells, so no path by way of radicals, or of the solid's own electrons and holes, was searched.", "structures_and_vibrations": "B3LYP-D4 in PySCF, in a C-PCM continuum of water with SMD's radii (but at least 2 Å for metals), then converged the lowest candidates, followed each saddle downhill to both its ends by relaxations in short steps, and gave the vibrations, by differences of its forces. Its basis is def2-SVP on H to F, and def2-TZVP on heavier atoms without the main groups' f functions, with diffuse functions on N, chalcogens and halogens. Every structure, vibration and energy here is from DFT or beyond. ", "energies": "Final energies are single points by PySCF, in the def2-TZVPD basis with density fitting, in SMD's continuum of water at 25 °C, with SMD18's radii for Br and I and at least 2 Å for each metal. Elements past Kr have def2's scalar-relativistic core potentials, and there is no other relativity, no spin–orbit coupling and no counterpoise correction. The second continuum is C-PCM, with 1.2 times the van der Waals radii (1.32 Å for H, and at least 2.4 Å for metals) and no surface tensions. The values in a vacuum are on the same structures. There most ions with two or more negative charges don't bind their last electrons, which only the basis holds in. CCSD(T) is a composite estimate of its basis limit in a vacuum, with ωB97M-V's solvation energy added: Hartree–Fock in quadruple zeta, MP2's correlation extrapolated from triple and quadruple zeta (both by PySCF), and Psi4's DLPNO-CCSD(T) less its local MP2 in triple zeta, with its normal cut-offs, but for a tight one on pairs and looser ones on triples. The bases are jun-cc-pV(n+d)Z for H, B to F and Al to Cl, cc-pwCVnZ for the d block, and aug-cc-pwCVnZ less its highest diffuse shell for the heavier p block, with core potentials from Cu on. The d block's outer cores and the heavier p block's d shells are correlated, and other cores are frozen. On 14 small reactions of ours, the local approximation was 0.014 eV (0.6% of their mean size) from canonical CCSD(T) on average, and at most 0.04 eV (3%), and bound every complex a little too weakly.", "charges_and_bond_orders": "Charges, Wiberg's bond orders (both in intrinsic atomic orbitals) and frontier levels are ωB97M-V's in SMD. Atoms are numbered by their lines in that point's own structure, and angles are in degrees.", "free_energies": "A free energy adds to each method's energy the zero-point and thermal terms of a rigid rotor and harmonic oscillator, with Grimme's free-rotor entropy for soft modes, at 1 mol/L. Each state is the lowest arrangement that was found for it, with no symmetry number or entropy of conformers, so values are for one bond. Changes of conformer and of hydrogen bonds, the moves of protons away from an intermediate's centre or within the reactants' and products' complexes, and a metal's uptake of water are all taken to be fast.", "barriers_and_rates": "The barrier is the largest rise in free energy along the path, from the separate reactants, their complex, or any intermediate that is reached before that rise's top. B3LYP-D4, with estimated thermal terms, judges which minima off the path are so reached. But where such a minimum seemed deep enough to raise the barrier, and its way in lay within about 30 kJ/mol of that top, ωB97M-V at 25 °C settles it for all methods. Every method's barrier is along the path that is lowest by ωB97M-V, which needn't be its own lowest. Rates are Eyring's, with no tunnelling or recrossing. The continuum is that of pure water at 25 °C at every temperature, which is a rough stand-in for a hot or concentrated bath, and its own entropy is counted in the energy. Bringing molecules together costs a gas's entropy here, so a barrier from the separate reactants probably grows too fast with temperature, by roughly 15 kJ/mol in 100 K, and these rates give no reliable activation energy."}, "known_errors": "These calculations missed their check against measurements, in every method. On 31 measured rates of molecules in water, ωB97M-V's barriers are 13 kJ/mol (17%) off on average, which is over a hundredfold in rate. It orders 49 of 53 clearly different pairs of molecules' rates rightly, but its differences are about as far off as the measured ones are large. Against 19 etch rates of Si, Ge and their compounds, each taken as one site's barrier, it's 27 kJ/mol (30%) off, and orders only 16 of 21 clear pairs rightly, so it doesn't predict selectivities. Its 22 activation energies are 30 kJ/mol (51%) too low on average. No molecule tested an oxidation, fluoride's attack on Si, or any bond of Si or Ge but Si–O, and nothing tested HfO₂, ZrO₂, a low-k film or any III–V compound but AlN. For Si–Si and Si–H bonds, ωB97M-V's barriers are 4 kJ/mol (5%) off on average against five etch rates of silicon, in baths with no oxidant. In our own tests, three new searches in place of the one, with an earlier and less thorough way of following them up, moved 102 barriers by 4 kJ/mol (6%) on average, 13 of them by over 10, and by at most 26. Converging and vibrating the structures again in a triple-zeta basis on every atom moved 21 smaller cases' barriers by 1.2 kJ/mol (1.4%) on average, and by at most 4. The forces leave out the grid's response. Adding it, on a finer grid, moved 34 structures' free energies by 0.3 kJ/mol on average (0.4% of a typical barrier), and by at most 3.", "separate_reactants": {"about": "The zero of every level is the cluster alone at 1 mol/L, and the etchant together with its waters at 13.8 mol/L, which is pure water's 55.3 shared among such clusters, each in the continuum.", "cluster": {"centre": "Si2", "centre's_charge": 0.7, "centre's_neighbours": [{"atoms": "Si2–Si4", "group": "SiH₃, which leaves", "length_ang": 2.355, "bond_order": 0.96, "charge": 0.35}, {"atoms": "Si2–O1", "group": "OH", "length_ang": 1.676, "bond_order": 0.74, "charge": -0.91, "hydrogen_bonds_accepted": 0, "angle_from_the_leaving_atom": 112}, {"atoms": "Si2–Si3", "group": "SiH₃", "length_ang": 2.355, "bond_order": 0.96, "charge": 0.35, "angle_from_the_leaving_atom": 110}, {"atoms": "Si2–H6", "group": "H", "length_ang": 1.486, "bond_order": 0.93, "charge": -0.14, "angle_from_the_leaving_atom": 109}], "highest_filled_eV": -9.28, "lowest_empty_eV": 0.769}, "etchant_with_its_waters": {"molecules": "4 H₂O", "highest_filled_eV": -11.552}}, "mechanism": "associative: the centre takes a new group, and the bond breaks afterwards", "lowest_path_found": [{"point": "the reactants' complex", "molecules": "Si₃H₈O + 4 H₂O", "free_energy_at_25_C_kJ_per_mol": {"ωB97M-V": 13.5, "PBE0-D3(BJ)": 9.3, "r²SCAN-D4": 9.4, "LC-ωPBE-D3(BJ)": 11.8, "CCSD(T)": 15.8, "ωB97M-V in C-PCM": 15.4}, "energy_without_thermal_terms_by_ωB97M-V_kJ_per_mol": -33.3, "centre": "Si2", "centre's_charge": 0.68, "centre's_neighbours": [{"atoms": "Si2–Si4", "group": "SiH₃, which leaves", "length_ang": 2.355, "bond_order": 0.97, "charge": 0.34}, {"atoms": "Si2–O1", "group": "OH", "length_ang": 1.669, "bond_order": 0.75, "charge": -0.9, "hydrogen_bonds_accepted": 1, "angle_from_the_leaving_atom": 112}, {"atoms": "Si2–Si3", "group": "SiH₃", "length_ang": 2.351, "bond_order": 0.98, "charge": 0.36, "angle_from_the_leaving_atom": 110}, {"atoms": "Si2–H10", "group": "H", "length_ang": 1.492, "bond_order": 0.9, "charge": -0.16, "angle_from_the_leaving_atom": 108}]}, {"point": "saddle 1", "what": "Between the two ends of its descents, Si2–O8 forms, H17 moves from O5 to O6 and H23 moves from O8 to O5.", "unstable_mode_per_cm": "631i", "that_mode_mostly_changes": ["O6–H17", "O5–H17"], "free_energy_at_25_C_kJ_per_mol": {"ωB97M-V": 89.6, "PBE0-D3(BJ)": 79.6, "r²SCAN-D4": 73.1, "LC-ωPBE-D3(BJ)": 88.9, "CCSD(T)": 102.0, "ωB97M-V in C-PCM": 96.7}, "energy_without_thermal_terms_by_ωB97M-V_kJ_per_mol": 45.6, "note": "By ωB97M-V, with the thermal terms, it lies under a neighbouring minimum, and so is no barrier from that side.", "centre": "Si2", "centre's_charge": 0.81, "centre's_neighbours": [{"atoms": "Si2–Si4", "group": "SiH₃, which leaves", "length_ang": 2.361, "bond_order": 0.93, "charge": 0.31}, {"atoms": "Si2–O1", "group": "OH", "length_ang": 1.734, "bond_order": 0.63, "charge": -0.87, "hydrogen_bonds_accepted": 1, "angle_from_the_leaving_atom": 125}, {"atoms": "Si2–Si3", "group": "SiH₃", "length_ang": 2.357, "bond_order": 0.92, "charge": 0.3, "angle_from_the_leaving_atom": 114}, {"atoms": "Si2–O8", "group": "OH", "length_ang": 1.849, "bond_order": 0.43, "charge": -0.88, "hydrogen_bonds_accepted": 1, "angle_from_the_leaving_atom": 94}, {"atoms": "Si2–H10", "group": "H", "length_ang": 1.573, "bond_order": 0.74, "charge": -0.29, "angle_from_the_leaving_atom": 87}], "other_changing_bonds": [{"atoms": "O5–H17", "length_ang": 1.186, "bond_order": 0.44}, {"atoms": "O5–H23", "length_ang": 1.055, "bond_order": 0.61}, {"atoms": "O6–H17", "length_ang": 1.234, "bond_order": 0.4}, {"atoms": "O8–H23", "length_ang": 1.457, "bond_order": 0.23}]}, {"point": "intermediate 1", "what": "an adduct", "molecules": "Si₃H₉O₂⁻ + H₃O⁺ + 2 H₂O", "free_energy_at_25_C_kJ_per_mol": {"ωB97M-V": 95.2, "PBE0-D3(BJ)": 89.2, "r²SCAN-D4": 80.3, "LC-ωPBE-D3(BJ)": 97.4, "CCSD(T)": 105.9, "ωB97M-V in C-PCM": 99.2}, "energy_without_thermal_terms_by_ωB97M-V_kJ_per_mol": 38.3, "centre": "Si2", "centre's_charge": 0.79, "centre's_neighbours": [{"atoms": "Si2–Si4", "group": "SiH₃, which leaves", "length_ang": 2.359, "bond_order": 0.93, "charge": 0.3}, {"atoms": "Si2–O1", "group": "OH", "length_ang": 1.839, "bond_order": 0.44, "charge": -0.87, "hydrogen_bonds_accepted": 2, "angle_from_the_leaving_atom": 95}, {"atoms": "Si2–Si3", "group": "SiH₃", "length_ang": 2.359, "bond_order": 0.93, "charge": 0.3, "angle_from_the_leaving_atom": 115}, {"atoms": "Si2–O5", "group": "OH", "length_ang": 1.746, "bond_order": 0.6, "charge": -0.82, "hydrogen_bonds_accepted": 1, "angle_from_the_leaving_atom": 123}, {"atoms": "Si2–H10", "group": "H", "length_ang": 1.567, "bond_order": 0.75, "charge": -0.28, "angle_from_the_leaving_atom": 89}]}, {"point": "saddle 2", "what": "Between the two ends of its descents, Si2–Si4 breaks.", "unstable_mode_per_cm": "63i", "that_mode_mostly_changes": ["Si2–Si4"], "free_energy_at_25_C_kJ_per_mol": {"ωB97M-V": 100.0, "PBE0-D3(BJ)": 100.6, "r²SCAN-D4": 99.6, "LC-ωPBE-D3(BJ)": 114.8, "CCSD(T)": 114.3, "ωB97M-V in C-PCM": 110.9}, "energy_without_thermal_terms_by_ωB97M-V_kJ_per_mol": 53.7, "centre": "Si2", "centre's_charge": 1.16, "centre's_neighbours": [{"atoms": "Si2–Si4", "group": "SiH₃, which leaves", "length_ang": 3.36, "bond_order": 0.17, "charge": -0.26}, {"atoms": "Si2–O1", "group": "OH", "length_ang": 1.685, "bond_order": 0.7, "charge": -0.88, "hydrogen_bonds_accepted": 1, "angle_from_the_leaving_atom": 176}, {"atoms": "Si2–Si3", "group": "SiH₃", "length_ang": 2.337, "bond_order": 0.95, "charge": 0.33, "angle_from_the_leaving_atom": 74}, {"atoms": "Si2–O8", "group": "OH", "length_ang": 1.691, "bond_order": 0.66, "charge": -0.87, "hydrogen_bonds_accepted": 1, "angle_from_the_leaving_atom": 76}, {"atoms": "Si2–H10", "group": "H", "length_ang": 1.48, "bond_order": 0.88, "charge": -0.18, "angle_from_the_leaving_atom": 77}]}, {"point": "intermediate 2", "what": "an intermediate with the bond broken and a new group on the centre", "molecules": "Si₂H₆O₂ + SiH₃⁻ + H₃O⁺ + 2 H₂O", "free_energy_at_25_C_kJ_per_mol": {"ωB97M-V": 83.2, "PBE0-D3(BJ)": 80.6, "r²SCAN-D4": 74.4, "LC-ωPBE-D3(BJ)": 97.4, "CCSD(T)": 96.2, "ωB97M-V in C-PCM": 91.9}, "energy_without_thermal_terms_by_ωB97M-V_kJ_per_mol": 43.0, "centre": "Si2", "centre's_charge": 1.2, "centre's_neighbours": [{"atoms": "Si2–Si4", "group": "SiH₃, which leaves", "length_ang": 4.121, "bond_order": 0, "charge": -0.2}, {"atoms": "Si2–O1", "group": "OH", "length_ang": 1.675, "bond_order": 0.72, "charge": -0.88, "hydrogen_bonds_accepted": 1, "angle_from_the_leaving_atom": 103}, {"atoms": "Si2–Si3", "group": "SiH₃", "length_ang": 2.353, "bond_order": 0.94, "charge": 0.32, "angle_from_the_leaving_atom": 73}, {"atoms": "Si2–O7", "group": "OH", "length_ang": 1.657, "bond_order": 0.76, "charge": -0.89, "hydrogen_bonds_accepted": 1, "angle_from_the_leaving_atom": 45}, {"atoms": "Si2–H10", "group": "H", "length_ang": 1.479, "bond_order": 0.9, "charge": -0.17, "angle_from_the_leaving_atom": 147}], "imaginary_modes_counted_as_real_per_cm": ["5i"]}, {"point": "saddle 3", "what": "Between the two ends of its descents, H9 moves from O1 to Si4.", "unstable_mode_per_cm": "924i", "that_mode_mostly_changes": ["O1–H9", "Si4–H9"], "free_energy_at_25_C_kJ_per_mol": {"ωB97M-V": 90.1, "PBE0-D3(BJ)": 84.6, "r²SCAN-D4": 73.6, "LC-ωPBE-D3(BJ)": 101.5, "CCSD(T)": 103.8, "ωB97M-V in C-PCM": 98.4}, "energy_without_thermal_terms_by_ωB97M-V_kJ_per_mol": 54.1, "centre": "Si2", "centre's_charge": 1.23, "centre's_neighbours": [{"atoms": "Si2–Si4", "group": "SiH₃, which leaves", "length_ang": 4.015, "bond_order": 0, "charge": -0.05}, {"atoms": "Si2–O1", "group": "OH", "length_ang": 1.627, "bond_order": 0.85, "charge": -0.95, "hydrogen_bonds_accepted": 1, "angle_from_the_leaving_atom": 45}, {"atoms": "Si2–Si3", "group": "SiH₃", "length_ang": 2.357, "bond_order": 0.92, "charge": 0.29, "angle_from_the_leaving_atom": 71}, {"atoms": "Si2–O8", "group": "OH", "length_ang": 1.69, "bond_order": 0.65, "charge": -0.87, "hydrogen_bonds_accepted": 1, "angle_from_the_leaving_atom": 105}, {"atoms": "Si2–H10", "group": "H", "length_ang": 1.487, "bond_order": 0.87, "charge": -0.2, "angle_from_the_leaving_atom": 144}], "other_changing_bonds": [{"atoms": "O1–H9", "length_ang": 1.175, "bond_order": 0.45}, {"atoms": "Si4–H9", "length_ang": 1.904, "bond_order": 0.47}]}, {"point": "the products' complex", "molecules": "Si₂H₆O₂ + SiH₄ + 3 H₂O", "free_energy_at_25_C_kJ_per_mol": {"ωB97M-V": -85.7, "PBE0-D3(BJ)": -65.5, "r²SCAN-D4": -77.6, "LC-ωPBE-D3(BJ)": -74.1, "CCSD(T)": -79.1, "ωB97M-V in C-PCM": -82.3}, "energy_without_thermal_terms_by_ωB97M-V_kJ_per_mol": -124.7, "centre": "Si2", "centre's_charge": 1.23, "centre's_neighbours": [{"atoms": "Si2–Si4", "group": "SiH₄, which leaves", "length_ang": 4.177, "bond_order": 0, "charge": 0.57}, {"atoms": "Si2–O1", "group": "OH", "length_ang": 1.647, "bond_order": 0.77, "charge": -0.93, "hydrogen_bonds_accepted": 0}, {"atoms": "Si2–Si3", "group": "SiH₃", "length_ang": 2.361, "bond_order": 0.92, "charge": 0.27}, {"atoms": "Si2–O6", "group": "OH", "length_ang": 1.65, "bond_order": 0.78, "charge": -0.94, "hydrogen_bonds_accepted": 0}, {"atoms": "Si2–H10", "group": "H", "length_ang": 1.482, "bond_order": 0.89, "charge": -0.19}]}], "barrier": {"at_25_C_kJ_per_mol": {"ωB97M-V": 100.0, "PBE0-D3(BJ)": 100.6, "r²SCAN-D4": 99.6, "LC-ωPBE-D3(BJ)": 114.8, "CCSD(T)": 114.3, "ωB97M-V in C-PCM": 110.9}, "range_over_the_methods_kJ_per_mol": 15.2, "that_range_as_percent_of_ωB97M-V's_barrier": 15, "by_ωB97M-V_it_runs": "from the separate reactants to saddle 2", "its_parts_by_ωB97M-V_kJ_per_mol": {"energy_in_a_vacuum": 130.0, "the_continuum": -76.3, "zero_point_energy": 2.4, "thermal_enthalpy": -1.4, "minus_T_times_entropy": 45.3}, "the_same_rise_by_the_structures'_B3LYP-D4_kJ_per_mol": 113.0}, "rates": [{"celsius": 25, "barrier_by_ωB97M-V_kJ_per_mol": 100.0, "log10_of_the_rate_per_second_in_pure_water": {"ωB97M-V": -4.7, "PBE0-D3(BJ)": -4.8, "r²SCAN-D4": -4.7, "LC-ωPBE-D3(BJ)": -7.3, "CCSD(T)": -7.2, "ωB97M-V in C-PCM": -6.6}}, {"celsius": 80, "barrier_by_ωB97M-V_kJ_per_mol": 109.0, "log10_of_the_rate_per_second_in_pure_water": {"ωB97M-V": -3.3, "PBE0-D3(BJ)": -3.4, "r²SCAN-D4": -3.2, "LC-ωPBE-D3(BJ)": -5.5, "CCSD(T)": -5.4, "ωB97M-V in C-PCM": -4.9}}, {"celsius": 160, "barrier_by_ωB97M-V_kJ_per_mol": 122.4, "log10_of_the_rate_per_second_in_pure_water": {"ωB97M-V": -1.8, "PBE0-D3(BJ)": -1.9, "r²SCAN-D4": -1.8, "LC-ωPBE-D3(BJ)": -3.6, "CCSD(T)": -3.5, "ωB97M-V in C-PCM": -3.1}}], "another_path": {"mechanism": "direct: no adduct of the new group was found to lie on the path", "points": ["the reactants' complex", {"point": "saddle 4", "what": "Between the two ends of its descents, Si2–O5 forms, Si2–Si4 breaks and H17 moves from O5 to O6.", "unstable_mode_per_cm": "52i", "that_mode_mostly_changes": ["Si2–Si4"], "free_energy_at_25_C_kJ_per_mol": {"ωB97M-V": 103.3, "PBE0-D3(BJ)": 104.7, "r²SCAN-D4": 102.6, "LC-ωPBE-D3(BJ)": 118.4, "CCSD(T)": 118.4, "ωB97M-V in C-PCM": 114.5}, "energy_without_thermal_terms_by_ωB97M-V_kJ_per_mol": 55.3, "centre": "Si2", "centre's_charge": 1.18, "centre's_neighbours": [{"atoms": "Si2–Si4", "group": "SiH₃, which leaves", "length_ang": 3.504, "bond_order": 0.12, "charge": -0.28}, {"atoms": "Si2–O1", "group": "OH", "length_ang": 1.674, "bond_order": 0.69, "charge": -0.9, "hydrogen_bonds_accepted": 1, "angle_from_the_leaving_atom": 71}, {"atoms": "Si2–Si3", "group": "SiH₃", "length_ang": 2.342, "bond_order": 0.95, "charge": 0.32, "angle_from_the_leaving_atom": 74}, {"atoms": "Si2–O5", "group": "OH", "length_ang": 1.689, "bond_order": 0.7, "charge": -0.86, "hydrogen_bonds_accepted": 1, "angle_from_the_leaving_atom": 173}, {"atoms": "Si2–H10", "group": "H", "length_ang": 1.481, "bond_order": 0.88, "charge": -0.18, "angle_from_the_leaving_atom": 80}]}, "intermediate 2", "saddle 3", "the products' complex"], "barrier_at_25_C_kJ_per_mol": {"ωB97M-V": 103.3, "PBE0-D3(BJ)": 104.7, "r²SCAN-D4": 102.6, "LC-ωPBE-D3(BJ)": 118.4, "CCSD(T)": 118.4, "ωB97M-V in C-PCM": 114.5}}, "net_reaction": {"about": "That bond's reaction with the neutral reagent, between separate molecules in the continuum with no explicit water, each at 1 mol/L but for water, which is pure. Against eight measured equilibria, ωB97M-V's net reactions are 28 kJ/mol (109%) too favourable for the four in which HF replaces a borate's OH, and 6 (47%) off on average for the rest.", "smiles": "O + O[SiH]([SiH3])[SiH3] >> O[SiH](O)[SiH3] + [SiH4]", "free_energy_at_25_C_kJ_per_mol": {"ωB97M-V": -110.0, "PBE0-D3(BJ)": -87.0, "r²SCAN-D4": -100.7, "LC-ωPBE-D3(BJ)": -95.6, "CCSD(T)": -104.3, "ωB97M-V in C-PCM": -114.3}, "energy_without_thermal_terms_by_ωB97M-V_kJ_per_mol": -95.2}, "other_saddles_or_held_points": {"about": "These are the structures' own B3LYP-D4 energies, with no thermal terms, above the reactants' complex. None is on the paths above.", "list": [{"between": ["the reactants' complex", "an adduct"], "is_a_saddle": true, "energy_kJ_per_mol": 86.5, "changing_bonds_ang": ["Si–O 1.91"]}, {"between": ["intermediate 2", "an adduct"], "is_a_saddle": true, "energy_kJ_per_mol": 117.0, "changing_bonds_ang": ["Si–Si 3.00", "O–H 1.05", "O–H 1.47"]}]}, "starts_in_the_search": 8773, "series": ["Si(SiH₃)–SiH₃, with H or OH on the centre, in which what changes is the number of OH groups on the centre", "SiH(SiH₃)(OH)–SiH₃ with each etchant"], "structures_ang": {"the separate cluster": ["O -0.884 -1.201 -1.616", "Si -0.354 0.138 -0.758", "Si -1.498 0.364 1.288", "Si 1.972 0.069 -0.392", "H -0.777 -2.074 -1.207", "H -0.682 1.289 -1.640", "H -1.045 1.600 1.982", "H -2.969 0.446 1.080", "H -1.213 -0.800 2.169", "H 2.719 -0.046 -1.674", "H 2.406 1.311 0.303", "H 2.326 -1.096 0.463"], "the reactants' complex": ["O -0.470 1.079 1.193", "Si -0.469 1.807 -0.308", "Si 1.746 2.370 -0.858", "Si -1.383 0.411 -1.969", "O -2.182 -0.890 1.589", "O 1.620 -1.865 -0.144", "O 1.889 -0.093 1.940", "O -0.912 -2.837 0.201", "H -1.158 0.369 1.365", "H -1.278 3.060 -0.260", "H 2.553 1.145 -1.107", "H 1.745 3.192 -2.098", "H 2.397 3.152 0.227", "H -2.745 -0.063 -1.605", "H -1.478 1.182 -3.240", "H -0.518 -0.773 -2.205", "H -3.035 -0.730 1.159", "H -1.767 -1.637 1.081", "H 1.770 -1.239 0.608", "H 1.640 -1.308 -0.937", "H 1.820 -0.515 2.809", "H 1.021 0.355 1.797", "H 0.015 -2.510 0.066", "H -0.820 -3.663 0.698"], "saddle 1": ["O -0.888 0.648 1.272", "Si -0.621 1.074 -0.387", "Si 1.440 0.599 -1.429", "Si -2.123 2.303 -1.732", "O -0.578 -2.709 0.229", "O 0.195 -1.580 2.212", "O 2.853 -1.309 1.971", "O -1.408 -0.557 -0.758", "H -0.627 1.381 1.848", "H -0.028 2.452 0.088", "H 1.495 -0.577 -2.350", "H 1.906 1.781 -2.215", "H 2.509 0.356 -0.409", "H -1.381 3.391 -2.437", "H -2.896 1.564 -2.777", "H -3.145 2.988 -0.881", "H -0.169 -2.254 1.245", "H -1.330 -3.293 0.420", "H 1.187 -1.472 2.163", "H -0.193 -0.689 1.955", "H 3.280 -0.854 2.714", "H 2.999 -0.725 1.207", "H -0.961 -1.841 -0.234", "H -1.514 -0.677 -1.714"], "intermediate 1": ["O 0.670 0.387 -0.114", "Si -0.874 0.182 0.863", "Si -1.652 2.380 0.502", "Si 0.218 -0.144 2.929", "O -1.199 -1.126 -0.247", "O 0.180 -1.949 -2.155", "O 2.175 -1.807 -0.526", "O 0.415 0.545 -2.791", "H 1.199 1.118 0.238", "H -2.235 -0.157 1.561", "H -0.640 3.407 0.107", "H -2.326 2.891 1.732", "H -2.690 2.399 -0.574", "H 1.622 0.355 3.049", "H 0.275 -1.600 3.269", "H -0.563 0.503 4.026", "H -0.468 -1.669 -1.367", "H -2.039 -1.569 -0.058", "H 0.299 -1.056 -2.631", "H 1.058 -2.063 -1.651", "H 1.739 -0.945 -0.274", "H 3.045 -1.568 -0.882", "H 1.244 0.840 -3.200", "H 0.548 0.645 -1.807"], "saddle 2": ["O -0.038 0.949 -2.365", "Si -0.166 1.469 -0.768", "Si -2.035 0.344 0.070", "Si -0.355 2.289 2.485", "O 1.842 -1.588 -0.481", "O 0.642 -2.838 1.423", "O 0.490 -1.755 -2.638", "O 1.299 0.934 -0.115", "H 0.588 1.416 -2.942", "H -0.230 2.947 -0.800", "H -2.933 1.260 0.817", "H -2.840 -0.263 -1.034", "H -1.611 -0.765 0.964", "H -1.308 3.467 2.326", "H -1.161 1.512 3.519", "H 0.622 2.954 3.454", "H 1.339 -1.756 -1.368", "H 1.362 -2.110 0.260", "H 0.544 -3.791 1.264", "H -0.266 -2.501 1.505", "H 0.247 -0.799 -2.693", "H 1.006 -1.941 -3.439", "H 1.699 -0.600 -0.286", "H 1.261 1.168 0.843"], "intermediate 2": ["O 0.128 -1.732 1.587", "Si -0.475 -0.207 1.927", "Si -2.827 -0.255 1.931", "Si -1.708 1.156 -1.762", "O 2.407 0.591 -0.261", "O 2.743 -1.798 0.601", "O 0.092 0.909 0.842", "O 1.809 0.545 -2.764", "H -0.348 -2.278 0.940", "H 0.135 0.126 3.232", "H -3.385 1.119 1.839", "H -3.304 -0.874 3.198", "H -3.339 -1.067 0.798", "H -2.744 0.096 -2.101", "H -2.506 2.388 -2.158", "H -0.887 1.039 -3.050", "H 2.205 0.575 -1.266", "H 1.518 0.789 0.203", "H 1.867 -1.893 1.042", "H 2.247 1.240 -3.282", "H -0.524 1.042 -0.009", "H 2.643 -0.365 0.040", "H 0.851 0.737 -2.839", "H 3.402 -1.881 1.309"], "saddle 3": ["O -1.621 0.244 0.459", "Si -1.742 -0.328 -1.059", "Si -0.911 1.197 -2.654", "Si 0.557 2.394 0.790", "O 0.816 -2.288 0.836", "O -0.785 -1.261 2.515", "O 2.803 -0.685 0.566", "O -0.804 -1.732 -1.124", "H -0.811 1.083 0.603", "H -3.144 -0.725 -1.358", "H -1.154 0.671 -4.027", "H -1.588 2.517 -2.545", "H 0.554 1.401 -2.499", "H 1.973 1.905 0.515", "H 0.550 3.611 -0.108", "H 0.782 3.047 2.138", "H 0.248 -2.140 0.011", "H 1.620 -1.654 0.756", "H -1.229 -0.701 1.818", "H -1.465 -1.872 2.839", "H 3.434 -0.725 1.303", "H 2.485 0.241 0.554", "H 0.218 -1.940 1.610", "H -0.786 -2.262 -1.937"], "the products' complex": ["O -0.181 1.499 -1.054", "Si 0.361 1.801 0.472", "Si 1.505 -0.069 1.348", "Si 2.442 0.207 -2.780", "O -2.310 0.278 2.590", "O -0.841 2.254 1.507", "O -1.306 -0.880 -1.582", "O -2.073 -1.897 0.881", "H -0.600 0.616 -1.249", "H 1.237 2.991 0.349", "H 0.768 -1.334 1.087", "H 2.860 -0.199 0.749", "H 1.672 0.066 2.822", "H 3.595 -0.384 -3.506", "H 2.934 1.278 -1.883", "H 1.487 0.769 -3.766", "H -2.279 -0.507 1.994", "H -3.250 0.500 2.666", "H -1.411 1.543 1.908", "H 1.780 -0.855 -1.987", "H -0.607 -1.461 -1.921", "H -1.579 -1.285 -0.726", "H -2.850 -2.479 0.856", "H -1.354 -2.454 1.224"], "saddle 4": ["O 0.222 -1.519 1.002", "Si -1.125 -0.543 0.819", "Si -0.586 1.709 0.470", "Si 0.646 0.490 3.660", "O -1.790 -1.076 -0.640", "O -0.151 -1.020 -2.692", "O 1.796 -1.769 -1.241", "O 0.162 1.426 -3.428", "H 0.691 -1.167 1.806", "H -2.136 -0.805 1.869", "H 0.868 1.854 0.203", "H -0.959 2.542 1.641", "H -1.316 2.247 -0.717", "H 1.316 -0.161 4.869", "H -0.589 1.013 4.386", "H 1.446 1.788 3.672", "H -0.869 -1.031 -1.981", "H -2.267 -1.922 -0.639", "H -0.015 -0.044 -2.974", "H 0.701 -1.340 -2.194", "H 1.324 -1.752 -0.371", "H 2.063 -2.691 -1.378", "H 1.037 1.768 -3.179", "H -0.469 2.002 -2.964"]}, "run_times": ["search by a learned potential (OrbMol-v2) plus a model of solvation (24 atoms): 725 s on 32 vCPUs (AMD EPYC).", "convergence of saddles, with the descents to their ends, by B3LYP-D4 in C-PCM water, in PySCF, 8 runs (24 atoms): 254 to 1,504 s each on 8 vCPUs (AMD EPYC).", "relaxation of the lowest candidates by B3LYP-D4 in C-PCM water, in PySCF, 4 runs (24 atoms): 250 to 401 s each on 8 vCPUs (AMD EPYC).", "vibrations by B3LYP-D4 in C-PCM water, in PySCF, 8 runs (24 atoms): 445 to 607 s each on 16 vCPUs (AMD EPYC, Intel Xeon).", "search by a learned potential (OrbMol-v2) plus a model of solvation, 2 runs (12 atoms): 17 to 287 s each on 16 vCPUs (AMD EPYC).", "relaxation of the lowest candidates by B3LYP-D4 in C-PCM water, in PySCF, 5 runs (3 to 12 atoms): 15 to 133 s each on 4 vCPUs (AMD EPYC).", "vibrations by B3LYP-D4 in C-PCM water, in PySCF, 5 runs (3 to 12 atoms): 7 to 235 s each on 4 vCPUs (AMD EPYC, Intel Xeon).", "search by a learned potential (OrbMol-v2) plus a model of solvation, 3 runs (3 to 10 atoms): 10 to 215 s each on 4 vCPUs (AMD EPYC).", "def2-TZVPD single points in PySCF, in four functionals in SMD water, and in ωB97M-V also in C-PCM and a vacuum, 13 runs (3 to 24 atoms): 18 to 841 s each on 4 vCPUs (AMD EPYC, Intel Xeon)."]}